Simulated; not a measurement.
{"formula": "CuAu5Al", "space_group": "Cmcm", "property": "electric field gradients and quadrupole couplings", "method": {"name": "r²SCAN", "program": "dft", "known_error": "These runs use's own PAW data, which differ from the ground state's."}, "notes": ["The gradients are for atoms at rest. Vzz is the tensor's principal value of largest size. A coupling is the size of eQVzz/h, for the isotope's tabulated quadrupole moment Q (Stone, IAEA, INDC(NDS)-0833, 2021). A site's number counts its element's sites in the structure's order.", "Spin–orbit coupling is left out, which can move the gradients at and beside Au. In our tests it moved some heavy elements' by next to nothing, and Bi's in Bi₂Se₃ by over half."], "caution": "Some of these results are doubtful; see the notes after them.", "structure": {"cell": {"a": 7.231, "b": 6.208, "c": 10.543}, "sites": [["Cu", "4c", 0, 0.3606, 0.25], ["Au", "4c", 0, 0.9475, 0.25], ["Au", "16h", 0.1984, 0.3634, 0.6106], ["Al", "4a", 0, 0, 0]], "relaxed_in": "r²SCAN", "starting_structure": "a calculated one from the Alexandria database"}, "values": {"sites": {"Cu": {"Vzz_1e21_V_per_m2": -3.26, "asymmetry": 0.47, "isotope": "63Cu", "quadrupole_coupling_size_MHz": 17.4, "highest_NQR_line_MHz": 9.0}, "Au1": {"Vzz_1e21_V_per_m2": -9.69, "asymmetry": 0.15, "Vzz_axis": "along b (towards a neighbouring Cu)", "isotope": "197Au", "quadrupole_coupling_size_MHz": 128, "highest_NQR_line_MHz": 64.3}, "Au2": {"Vzz_1e21_V_per_m2": 8.56, "asymmetry": 0.92, "Vzz_axis": "at 88° to its shortest bond (to Al)", "isotope": "197Au", "quadrupole_coupling_size_MHz": 113, "highest_NQR_line_MHz": 64.1}, "Al": {"Vzz_1e21_V_per_m2": 3.03, "asymmetry": 0.44, "isotope": "27Al", "quadrupole_coupling_size_MHz": 10.7, "highest_NQR_line_MHz": 3.11}}}, "ground_state": {"method": "r²SCAN", "program": "dft", "energy_above_hull_meV_per_atom": 57, "magnetic_order": "none"}, "notes_on_the_results": {"notes": ["By Löwdin's projections in the DFT code, Au1's d orbitals hold 9.70 electrons, and dxy + dx²−y² − (dxz + dyz)/2 − dz² is 0.00, with z along the axis of Vzz; Au2's d orbitals hold 9.73 electrons, and dxy + dx²−y² − (dxz + dyz)/2 − dz² is −0.05, with z along the axis of Vzz. These counts move charge from anions to cations, so they compare only between sites with like neighbours, and to about 0.03 electron. A positive imbalance makes Vzz more positive, but uneven p orbitals, which aren't counted, often outweigh it.", "The gradient at Au1 and Au2 is less sure than the known error says. Those of linear gold(I) were 11 to 38% too small, and those of square-planar gold(III) up to 1.9 mm/s off, most of all where the measured one is near zero.", "At Cu and Al, a coarser mesh of k-points may change the gradient by up to a quarter, or by 0.04 × 10²¹ V/m² where it is small.", "Where the asymmetry is near 1, Vzz's sign and axis say little."]}, "run_times": {"this_property": ["r²SCAN single point with electric field gradients (14 atoms, 800 k-points): 3.2 min on 4 vCPUs (Intel Xeon).", "r²SCAN single point with electric field gradients on a coarser k-mesh as a check (14 atoms, 384 k-points): 79 s on 4 vCPUs (Intel Xeon).", "r²SCAN single point (14 atoms, 384 k-points): 26 s on 16 vCPUs (Intel Xeon).", "Together these used 25 vCPU-minutes."]}}